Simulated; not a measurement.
{"formula": "Y4SnTe2Se", "space_group": "P2/m", "property": "plasma frequency and Fermi velocity", "method": {"name": "r²SCAN+rVV10", "program": "The DFT code and BoltzTraP2 26.3.1", "known_error": "In our tests on 28 metals, its plasma frequencies missed the measured ones by 13% in the median and were mostly too high, most of all in the magnets Fe and FeSn, at 1.7 and 2.6 times the measured."}, "notes": ["BoltzTraP2 interpolated the bands from 1808 irreducible k-points. The sums over the Fermi surface are at 300 K, without spin–orbit coupling. The plasma frequency is Drude's, unscreened. All electrons are taken to have one mean free path λ, which isn't calculated. Correlations that make electrons heavier are left out."], "values": {"plasma_frequency_eV": 3.58, "rms_fermi_velocity_1e5_m_per_s": 6.13, "resistivity_times_mean_free_path_1e-16_ohm_m2": 24.9, "lowest_plasma_frequency_eV": 3.11, "highest_plasma_frequency_eV": 4.06, "resistivity_times_mean_free_path_along_best_axis_1e-16_ohm_m2": 20.6, "resistivity_times_mean_free_path_along_worst_axis_1e-16_ohm_m2": 32.2}, "structure": {"cell": {"a": 7.381, "b": 4.288, "c": 7.499, "beta": 109.28}, "sites": [["Y", "2m", 0.2616, 0, 0.7729], ["Y", "2n", 0.2471, 0.5, 0.2328], ["Sn", "1a", 0, 0, 0], ["Te", "1f", 0, 0.5, 0.5], ["Te", "1g", 0.5, 0, 0.5], ["Se", "1e", 0.5, 0.5, 0]], "relaxed_in": "r²SCAN+rVV10", "starting_structure": "a calculated one from the Alexandria database"}, "ground_state": {"method": "r²SCAN+rVV10", "program": "dft", "energy_above_hull_meV_per_atom": 19, "magnetic_order": "none"}, "notes_on_the_results": {"notes": ["The plasma frequency is 4.06 eV at 13° from a, 3.51 along b and 3.11 at 13° from the normal to the ab plane, with a root mean square of 3.58. On their own k-mesh, these sums have 0.37 states per eV and atom at the Fermi level.", "The resistivity times λ is 20.6 × 10⁻¹⁶ Ω m² at 12° from a, 24.6 along b and 32.2 at 12° from the normal to the ab plane, with a harmonic mean of 24.9."]}, "run_times": {"this_property": ["r²SCAN+rVV10 single point with band energies, 7 runs (8 atoms, 224 k-points): from 10 s (bands at 100 k-points) to 45 s (bands at 1,808 k-points) on 16 vCPUs (AMD EPYC), summing to 2.1 min.", "BoltzTraP2, band interpolation and Boltzmann transport, 4 runs (8 atoms, 4 bands): from 3 s (100 irreducible k-points) to 14 s (1,808 irreducible k-points) on 4 vCPUs (AMD EPYC), summing to 25 s.", "Together these used 36 vCPU-minutes."]}}